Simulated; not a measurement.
{"capacitor": "A film of polar (Pca2₁) ZrO₂ (111), 6 cation planes thick, at the polar bulk's lattice, between V(111) electrodes", "model": "It's a periodic stack at 0 K, which starts as one domain with abrupt, coherent interfaces, though the search may move their outermost anions. One slab of the electrode joins the film's top to the next image's bottom, which shorts the capacitor. The cell's area is 45.7 Å², each plane has 4 of the film's cations, and the electrodes are strained onto it. Unless a change is named, the film starts stoichiometric, with each face ending in a whole plane of O, one for each outermost cation. Its polar axis is at about 55° to its normal. Polarisation is counted from the cubic fluorite's, with every O kept between its two planes of cations.", "method": "Plane-wave PAW DFT in VASP 6.6.1 at 520 eV, with 4 irreducible k-points, Gaussian smearing of 0.15 eV and no spin. For each face the learned potential PET-MAD proposed structures, from a basin-hopping search of the registry and the outermost atoms' places, at one orientation of the electrode. Where it found several low ones, they were ranked by three DFT steps each, in a film of 4 cation planes whose middle was held as in the bulk. The whole stack's atoms and its third cell vector were then relaxed in r²SCAN+rVV10, with PET-MAD proposing the steps. Every other method is a single point on that structure. A barrier is the distance from the Fermi level to the film's band edge, extrapolated to its outermost cations along the straight line of the electrostatic potential at its middle's atoms, whose slope is the field. In a polar (001) fluorite that line is fitted with a tail from each face, which falls to 31% a plane, so its field is the one that the middle would have without the faces' distortions. r²SCAN+rVV10's edges are those of a crystal that repeats the film's middle, on a Γ-centred mesh and without spin–orbit coupling. Each other method's edges are those, moved by its difference from r²SCAN+rVV10 in the bulk. r²SCAN+rVV10, PBEsol, LDA and RPBE, whose gaps are too small, are each self-consistent in the whole stack. The values with HSE06's edges keep r²SCAN+rVV10's potential and Fermi level in the stack. The polarisation is the Berry phase of the crystal that repeats the middle, and the displacement field adds the electrons' response to the film's field, by PBEsol's optical permittivity. A layer's offset is null where it lacks a fifth or more of the bulk's anions. A contact is a pair within 1.2 times the sum of its covalent radii, and isn't a bond where anions lie between two metals.", "known_errors": "These ideal interfaces miss our marks against measured ones, which are rough, oxidised and full of defects. Our 52 barriers with HSE06's edges are a mean of 0.6 eV (28%) off, counting three that we couldn't calculate as wholly wrong, and their changes between electrodes 0.47 eV (94%), with 71% of signs right. In GaN the Fermi level always came out too near the valence band, by up to 1.2 eV. In our own tests, HSE06 in the whole stack differed from its edges alone by a mean of 0.15 eV, and by up to 0.7 (25%). An electrode twice as thick moved two stacks' barriers by up to 0.07 eV (3%), and Quantum ESPRESSO matched VASP's PBEsol barriers to a mean of 0.01 eV (under 1%). The barriers' changes on switching also miss our mark. Eight are a mean of 0.7 eV (130%) from measured ones, which is worse than guessing no change. SrRuO₃'s screening length on BaTiO₃ is 2.1 and 3.4 times two measured ones. An electrode twice as thick moved two stacks' changes by 0.05 eV (14 and 10%). Faces of nearly the same energy can have very different barriers, and the search can miss a lower one. Between HfO₂, Hf₀.₅Zr₀.₅O₂ and ZrO₂ on one electrode, beyond the usual shift between those films, 30% of the barriers differed by over 0.25 eV (14% of their mean), and the worst by 2.5 eV, which can reverse the change on switching. So such a difference may come from the face that was found, and not from the film or electrode.", "numerical_checks": "The relaxation took 6 DFT points, and left a largest force of 0.047 eV/Å. A single point with spin ended with moments of up to 1.46 µB, on V, and an energy 0.200 eV a cell lower. A finer k-mesh moves PBEsol's barriers by up to 0.000 eV (0.0% of its gap), and the voltage across the film from 0.135 to 0.135 V (by 0%). Spin moves r²SCAN+rVV10's barriers by up to 0.057 eV (1.3% of its gap), and the voltage across the film from 0.157 to 0.193 V (by 23%).", "the_film's_bulk": {"lattice": "stress-free", "atoms_in_its_cell": 12, "that_cell's_r²SCAN+rVV10_edges_A": [5.269, 5.059, 5.081], "angles_deg": [90.0, 90.0, 90.0], "gaps_eV": {"r²SCAN+rVV10": 4.39, "PBEsol": 3.83, "LDA": 3.79, "RPBE": 3.93, "TASK": 5.1, "HSE06": 5.53}, "the_polar_phase's_r²SCAN+rVV10_polarisation_across_the_film_uC_per_cm2": 31.7, "its_PBEsol_optical_permittivity": 5.53}, "the_electrodes": {"crystal": "bcc V", "face": "V(111)", "r²SCAN+rVV10_bulk_a_b_c_A": [2.979, 2.979, 2.979], "principal_strains_to_fit_the_film_percent": [0.9, -1.7], "atomic_planes": 10, "atoms_in_its_first_plane": {"V": 3}}, "on_switching": {"about": "The downward state is the upward one inverted. Each polarity has its own lowest interfaces, so these include any change in their bonding or registry, which a real electrode may not follow. The effective screening length is ε₀ times the barrier's change over the displacement field's, and is negative where that bonding outweighs the imperfect screening.", "either_electrode": {"electron_barrier_with_the_polarisation_pointing_away_less_towards_it_eV": {"r²SCAN+rVV10": -0.16, "PBEsol": -0.13, "LDA": -0.13, "RPBE": -0.14, "the_methods_agree_in_sign": "yes", "PBEsol_on_a_finer_k-mesh": -0.14, "r²SCAN+rVV10_with_spin": -0.19}, "r²SCAN+rVV10_effective_screening_length_A": -0.021}}, "polarised_upwards": {"outcome": "It stays polar, with 105% of the bulk's polarisation across its middle.", "between_the_outermost_cation_planes_A": 14.84, "barriers_at_the_bottom_and_top_eV": {"HSE06's edges on r²SCAN+rVV10's line-up": {"for_electrons": [1.27, 1.43], "for_holes": [4.23, 4.08]}, "r²SCAN+rVV10": {"for_electrons": [0.86, 1.02], "for_holes": [3.51, 3.35]}, "PBEsol": {"for_electrons": [0.71, 0.84], "for_holes": [3.09, 2.96]}, "LDA": {"for_electrons": [0.68, 0.81], "for_holes": [3.09, 2.95]}, "RPBE": {"for_electrons": [0.75, 0.89], "for_holes": [3.15, 3.01]}, "PBEsol_on_a_finer_k-mesh": {"for_electrons": [0.71, 0.84], "for_holes": [3.09, 2.96]}, "r²SCAN+rVV10_with_spin": {"for_electrons": [0.8, 1.0], "for_holes": [3.56, 3.37]}}, "upward_field_in_the_film_MV_per_cm": {"r²SCAN+rVV10": 1.1, "PBEsol": 0.9, "LDA": 0.9, "RPBE": 1.0}, "r²SCAN+rVV10_in_the_middle": {"upward_polarisation_of_its_structure_at_no_field_uC_per_cm2": 33.4, "upward_displacement_field_uC_per_cm2": 33.9, "strain_across_the_film_percent": 0.2}, "r²SCAN+rVV10_cation_planes_from_the_bottom": {"height_A": [0.0, 2.96, 5.93, 8.89, 11.86, 14.84], "cations'_offset_above_their_layer's_anions_A": [0.18, 0.18, 0.18, 0.18, 0.17, 0.17], "that_offset_in_the_bulk_A": [0.17, 0.17, 0.17, 0.17, 0.17, 0.17], "states_at_the_Fermi_level_per_eV_and_cation": [0.12, 0.0067, 0.00047, 0.00046, 0.0081, 0.13], "cations'_mean_Bader_charge_e": [2.49, 2.68, 2.68, 2.68, 2.68, 2.38]}, "r²SCAN+rVV10_interfaces": {"bottom": {"outermost_cations_to_the_electrode's_first_plane_A": 2.38, "that_plane's_buckling_A": 0.31, "outermost_non-metals'_heights_beyond_those_cations_A": {"O": [0.49, 0.7, 1.09, 1.32]}, "contacts_from_the_film_to_the_electrode": [{"pair": "O–V", "per_nm2": 15.3, "shortest_and_mean_A": [1.92, 2.03]}, {"pair": "Zr–V", "per_nm2": 39.4, "shortest_and_mean_A": [2.79, 3.44]}], "Bader_charge_of_the_electrode's_nearer_half_e_per_nm2": 3.27, "outermost_non-metals'_mean_Bader_charges_e": {"O": -1.36}, "search": "PET-MAD relaxed 192 structures, and DFT tried 4. In J/m² over the chosen one they had 0.00, 0.08, 0.17, 0.14 in r²SCAN+rVV10, roughly, and 0.00, 0.11, 0.16, 0.18 on PET-MAD."}, "top": {"outermost_cations_to_the_electrode's_first_plane_A": 2.31, "that_plane's_buckling_A": 0.37, "outermost_non-metals'_heights_beyond_those_cations_A": {"O": [0.13, 0.48, 0.72, 1.08]}, "contacts_from_the_film_to_the_electrode": [{"pair": "O–V", "per_nm2": 10.9, "shortest_and_mean_A": [1.88, 1.99]}, {"pair": "Zr–V", "per_nm2": 39.4, "shortest_and_mean_A": [2.77, 3.41]}], "Bader_charge_of_the_electrode's_nearer_half_e_per_nm2": 1.51, "outermost_non-metals'_mean_Bader_charges_e": {"O": -1.37}, "search": "PET-MAD relaxed 192 structures, and DFT tried 4. In J/m² over the chosen one they had 0.10, 0.07, 0.00, 0.07 in r²SCAN+rVV10, roughly, and -0.05, -0.02, 0.00, 0.01 on PET-MAD."}}, "r²SCAN+rVV10_structure": {"formula": "O48Zr24V30", "cell_A": [[-3.504, 6.256, 0.0], [-7.305, 0.0, 0.0], [1.068, 3.063, 27.09]], "only_these_atoms_are_printed": "those from 0.7 Å inside the outermost cations' planes to 3.7 Å outside", "atoms_x_y_z_A": "V -5.47 3.24 -3.36; V -8.83 5.38 -3.01; V -1.73 1.37 -2.90; V -3.29 3.70 -2.57; V -6.45 1.38 -2.33; V -6.20 5.15 -2.26; O -8.01 4.81 -1.32; O -0.94 1.59 -1.09; O -3.36 4.13 -0.70; O -5.69 1.20 -0.49; O -5.63 5.28 -0.29; Zr -3.61 6.11 -0.19; Zr -5.17 3.15 0.04; Zr -3.94 0.05 0.06; Zr -8.91 3.22 0.09; O -3.39 1.99 0.54; O -5.08 5.51 14.14; Zr -6.87 4.27 14.70; Zr -3.32 4.34 14.76; Zr -0.97 1.17 14.88; O -8.76 3.37 14.97; Zr -4.84 1.39 15.02; O -6.52 0.03 15.32; O -5.06 3.53 15.56; O -2.85 1.31 15.92; V -1.85 2.78 16.95; V -9.53 6.25 17.18; V -5.41 4.10 17.31; V -3.24 0.28 17.57; V -6.92 2.24 17.93; V -3.14 4.34 18.17"}}, "notes_on_the_results": {"doubts": ["In this stack, the bottom electrode's plane 1, counted from the film, rearranged, with atoms 0.4 Å (rms) from its crystal's sites.", "In this stack, the top electrode's plane 1, counted from the film, rearranged, with atoms 0.4 Å (rms) from its crystal's sites."]}, "run_times": ["r²SCAN+rVV10 relaxation of the film's bulk crystal in VASP (12 atoms): 715 s on 32 vCPUs (AMD EPYC).", "r²SCAN+rVV10, PBEsol, LDA, RPBE, TASK band edges of the film's bulk crystal in VASP (12 atoms): 106 s on 32 vCPUs (AMD EPYC).", "HSE06 band edges of the film's bulk crystal in VASP (12 atoms): 2,530 s on 32 vCPUs (AMD EPYC).", "r²SCAN+rVV10 Berry phases and PBEsol optical permittivity of the film's bulk crystal in VASP (12 atoms): 964 s on 32 vCPUs (AMD EPYC).", "r²SCAN+rVV10 relaxation of an electrode's bulk crystal in VASP (2 atoms): 310 s on 16 vCPUs (AMD EPYC).", "search for an interface's structure with the learned potential PET-MAD, 2 runs (66 atoms): 222 to 301 s each on 32 vCPUs (Intel Xeon).", "first relaxation of a capacitor with the learned potential PET-MAD, 8 runs (78 to 102 atoms): 10 to 16 s each on 8 vCPUs (AMD EPYC, Intel Xeon).", "r²SCAN+rVV10 relaxation of a capacitor in VASP, with steps from PET-MAD, 8 runs (78 to 102 atoms): 1,029 to 2,666 s each on 32 vCPUs (AMD EPYC, Intel Xeon).", "r²SCAN+rVV10 single point of a capacitor in VASP, with Bader charges by critic2 (102 atoms): 985 s on 32 vCPUs (AMD EPYC).", "PBEsol, LDA, RPBE single points of a capacitor in VASP (102 atoms): 1,423 s on 32 vCPUs (AMD EPYC).", "PBEsol single point of a capacitor in VASP (102 atoms): 753 s on 32 vCPUs (AMD EPYC).", "r²SCAN+rVV10 single point of a capacitor with spin in VASP (102 atoms): 3,230 s on 32 vCPUs (AMD EPYC).", "single points of a capacitor in VASP, with no result: 1,271 s on 32 vCPUs (AMD EPYC).", "r²SCAN+rVV10 band edges and Berry phase of a crystal that repeats the film's middle in VASP (12 atoms): 110 s on 32 vCPUs (Intel Xeon)."]}